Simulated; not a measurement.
{"formula": "RbPb2PuBr8", "space_group": "P2/m", "property": "relaxed structure and formation energy", "method": {"name": "r²SCAN+rVV10", "program": "dft", "known_error": "On compounds of Pa to Cm in our tests, with or without rVV10, it missed over 50 measured formation enthalpies by 0.07 to 0.08 eV per atom and 147 volumes by 2.2% on average."}, "notes": ["A learned potential took the relaxation's first steps, and DFT finished it. No distortion of lower symmetry was looked for, except any that an order of spins or orbitals brings, so the crystal may be unstable against one.", "The values with spin–orbit coupling rest on a further run, with no atom moved and the spins started along c. All the others leave it out. With Pa to Cm we haven't tested the coupling's effect on the formation energy against measurement, and it can differ much between functionals and between programs.", "The hull is built from a list of measured and predicted phases of these elements, in the same method. Most of those were relaxed by a learned potential and then loosely by DFT, which in a few left the potential's cell as it was.", "In our tests the cohesive energies of Th to Cm missed by up to 1 eV per atom.", "Without spin–orbit coupling, which lowers free atoms of Tl, Pb, Bi and Po, the cohesive energy is too high.", "The density takes Pu's mass number as 244.", "A label such as Br1 counts that element's sites, in the structure's order.", "The formation energy is relative to bcc Rb, fcc Pb, distorted δ-Pu (not its usual form, antiferromagnetic in r²SCAN+rVV10, unlike the real metal) and solid Br₂.", "Our list of phases has no other structure of this formula, so none was compared.", "A partly filled 5f shell has several states in r²SCAN, and a calculation can end in one that is up to 0.1 eV per atom above the lowest, with another gap and another ranking of the magnetic orders.", "The moments on plutonium are the spins alone, without the orbital moment, which opposes the spin and is usually as large or larger. The real moments on plutonium, and their order, may be quite different, or they may vanish. With five 5f electrons plutonium's real moment is about 1 μB at most, and with six it is zero, so a larger spin here doesn't mean a larger real moment.", "Plutonium has no stable isotope, so this crystal is radioactive.", "With spin–orbit coupling a gap in r²SCAN+rVV10 is usually too narrow, so it needn't be nearer the real one than the gap without.", "r²SCAN+rVV10 can choose the wrong magnetic order, or give one to a crystal that really has none."], "caution": "Some of these results are doubtful; see the notes after them.", "structure": {"cell": {"a": 6.926, "b": 9.197, "c": 7.041, "beta": 90.92}, "sites": [["Rb", "1a", 0, 0, 0], ["Pb", "2l", 0.5, 0.2488, 0.5], ["Pu", "1b", 0, 0.5, 0], ["Br", "2m", 0.2573, 0, 0.6106], ["Br", "2n", 0.2341, 0.5, 0.6586], ["Br", "4o", 0.2605, 0.2826, 0.1403]], "relaxed_in": "r²SCAN+rVV10", "before_relaxation": {"source": "a calculated one from the Alexandria database", "space_group": "P2/m", "cell": {"a": 7.025, "b": 9.358, "c": 7.26, "beta": 90.95}, "sites": [["Rb", "1a", 0, 0, 0], ["Pb", "2l", 0.5, 0.2492, 0.5], ["Pu", "1b", 0, 0.5, 0], ["Br", "2m", 0.2682, 0, 0.6203], ["Br", "2n", 0.2436, 0.5, 0.6763], ["Br", "4o", 0.2483, 0.2855, 0.1541]]}}, "values": {"formation_energy_eV_per_atom": -1.452, "energy_above_hull_meV_per_atom": 76, "cohesive_energy_eV_per_atom": 3.33, "band_gap_eV": 0.95, "gap_is_direct": false, "least_direct_gap_eV": 0.97, "density_g_per_cm3": 5.12, "volume_Å3_per_atom": 37.37, "magnetic_order": "ferromagnetic", "kind_of_order_is_decided_in_this_method": false, "net_moment_μB_per_formula_unit": 5.0, "formation_energy_with_spin_orbit_eV_per_atom": -1.394, "band_gap_with_spin_orbit_eV": 0.78, "dimensions_of_bonding": 3, "is_polar": false, "nearest_neighbours_Å": {"Pu–Br": 2.86, "Pb–Br": 2.95, "Rb–Br": 3.29}, "neighbours": {"Rb": "6 Br (2 at 3.29 and 4 at 3.31 Å) [RbBr₆ octahedron, angles 76 to 104°]", "Pb": "6 Br (2 at 2.95, 2 at 3.02 and 2 at 3.17 Å) [PbBr₆ octahedron, angles 78 to 100°]", "Pu": "6 Br (4 at 2.86 and 2 at 2.92 Å) [PuBr₆ octahedron, angles 86 to 94°]", "Br1": "2 Pb at 2.95 Å (102° apart) and 1 Rb at 3.29 Å", "Br2": "1 Pu at 2.92 Å and 2 Pb at 3.17 Å", "Br3": "1 Pu at 2.86 Å, 1 Pb at 3.02 Å and 1 Rb at 3.31 Å"}, "lowest_mixture_of_other_formulas": [{"formula": "RbPb2Br5", "space_group": "I4/mcm", "share_of_atoms": 0.667, "formation_energy_eV_per_atom": -1.324, "structure_is_from": "the Materials Project"}, {"formula": "PuBr3", "space_group": "C2/m", "share_of_atoms": 0.333, "formation_energy_eV_per_atom": -1.936, "structure_is_from": "the Materials Project"}], "energy_above_that_mixture_meV_per_atom": 76}, "notes_on_the_results": {"notes": ["The lowest orders that were compared lie within 1 meV per magnetic atom of each other, so in this method the crystal would order only below about 10 K, if at all, unless other pairs of spins couple more strongly.", "Through its 6 Br, Pb shares edges with 2 Pb, and corners with 4 Pu. Through its 6 Br, Pu shares corners with 8 Pb. That count leaves out Rb.", "The magnetic order is undecided, since the lowest states are too close to rank with confidence.", "The band gap is indirect, from the zone-boundary point k = (0, 0.5, 0) to the zone-boundary point k = (0.5, 0.5, −0.5). Both edges of the gap belong to the majority spin. The least direct gap within one spin lies at the zone-boundary point k = (0, 0.5, 0). r²SCAN puts the filled 5f levels of plutonium too high and the empty ones too low, so the real gap may be much wider than r²SCAN's, as it was by 1.5 to 2 eV in our tests of three dioxides. Here k is in the reciprocal axes of the conventional cell.", "Spin–orbit coupling changes the gap by at most a third, and on average narrows the direct gaps by under a third of the least one, so the bands are taken not to be inverted by it."]}, "run_times": {"relaxation_and_ground_state": ["The learned potential PET-OMat, first guess at the structure, which DFT may not use (12 atoms): 11 s on 4 vCPUs (AMD EPYC).", "r²SCAN+rVV10 single point (12 atoms, 24 k-points, spin-polarised): 2.6 min on 4 vCPUs (Intel Xeon).", "r²SCAN+rVV10 single point, 13 runs (spin-polarised): from 36 s (12 atoms, 48 k-points, light settings) to 4.8 min (24 atoms, 3×3×3 k-mesh, light settings) on 16 vCPUs (Intel Xeon), summing to 24 min.", "r²SCAN+rVV10 relaxation, 5 runs (spin-polarised): from 2.8 min (12 atoms, 48 k-points, 6 steps) to 4.6 min (12 atoms, 96 k-points, 2 steps) on 16 vCPUs (Intel Xeon), summing to 19 min.", "r²SCAN+rVV10 single point with band energies, 3 runs (12 atoms, spin-polarised): from 1.7 min (96 k-points, bands at 31 k-points) to 2.1 min (36 k-points, bands at 15 k-points) on 16 vCPUs (Intel Xeon), summing to 5.8 min.", "r²SCAN+rVV10+SOC single point with band energies, 2 runs (12 atoms, 36 k-points): 3.5 min (bands at 15 k-points) and 15 min (with a search for the band edges over many further k-points) on 16 vCPUs (Intel Xeon).", "Together these used 18 vCPU-hours."]}}